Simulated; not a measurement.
{"formula": "LaPdIrO6", "space_group": "P-31c", "property": "electric field gradients and quadrupole couplings", "method": {"name": "r²SCAN", "program": "dft", "known_error": "These runs use the DFT code's usual PAW data, as the ground state did."}, "notes": ["The gradients are for atoms at rest. Vzz is the tensor's principal value of largest size. A coupling is the size of eQVzz/h, for the isotope's tabulated quadrupole moment Q (Stone, IAEA, INDC(NDS)-0833, 2021).", "Spin–orbit coupling is left out, which can move the gradients at and beside Ir. In our tests it moved some heavy elements' by next to nothing, and Bi's in Bi₂Se₃ by over half.", "The gradients are those of the magnetic state, whose order, uneven filling of the orbitals or slight distortion can give a site a gradient or an asymmetry that the structure's symmetry forbids. Where it makes a site's atoms differ, the largest is given. An NQR line leaves out the hyperfine field of that order, which would split it.", "The gradient at Ir depends on how its open d shell is filled, which spin–orbit coupling, left out here, can change. In our tests on four salts of Fe with nearly degenerate d orbitals, the splittings were mostly 1.6 to 3 times too large.", "The remaining notes are on the crystal's structure and ground state.", "The magnetic orders were compared without spin–orbit coupling, which is strong on Ir, and can change which is lowest.", "r²SCAN can choose the wrong magnetic order, or give one to a crystal that really has none."], "caution": "The crystal's structure or ground state is in some doubt; see the notes after the results.", "values": {"sites": {"La": {"Vzz_1e21_V_per_m2": -8.27, "asymmetry": 0.0, "isotope": "139La", "quadrupole_coupling_size_MHz": 41.2, "highest_NQR_line_MHz": 8.83}, "Pd": {"Vzz_1e21_V_per_m2": null}, "Ir": {"Vzz_1e21_V_per_m2": -27.5, "asymmetry": 0.0, "Vzz_axis": "along c", "isotope": "191Ir", "quadrupole_coupling_size_MHz": 543, "highest_NQR_line_MHz": 271}, "O": {"Vzz_1e21_V_per_m2": -9.3, "asymmetry": 0.6, "isotope": "17O", "quadrupole_coupling_size_MHz": 5.75, "highest_NQR_line_MHz": 1.63}}}, "structure": {"cell": {"a": 5.227, "c": 10.296}, "sites": [["La", "2b", 0, 0, 0], ["Pd", "2c", "1/3", "2/3", 0.25], ["Ir", "2d", "2/3", "1/3", 0.25], ["O", "12i", 0.006, 0.3711, 0.6451]], "relaxed_in": "r²SCAN", "starting_structure": "a calculated one from the Alexandria database"}, "ground_state": {"method": "r²SCAN", "program": "dft", "energy_above_hull_meV_per_atom": 19, "magnetic_order": "antiferromagnetic"}, "notes_on_the_results": {"notes": ["In 10²¹ V/m², Vzz comes out as +0.53 (asymmetry 0.00) at Pd. That isn't given as a value, since it's what is left of large parts that cancel, on which our codes have disagreed.", "By Löwdin's projections in the DFT code, Ir's d orbitals hold 6.74 electrons, and dxy + dx²−y² − (dxz + dyz)/2 − dz² is −0.40, with z along the axis of Vzz. These counts move charge from anions to cations, so they compare only between sites with like neighbours, and to about 0.03 electron. A positive imbalance makes Vzz more positive, but uneven p orbitals, which aren't counted, often outweigh it.", "The gradient at Ir is less sure than the known error says.", "The remaining notes are on the crystal's structure and ground state.", "Without a U, the gap in r²SCAN of a compound with moments on an open d shell can be several times too narrow.", "We don't give the band gap with spin–orbit coupling, which is in doubt."]}, "run_times": {"this_property": ["r²SCAN single point with electric field gradients (18 atoms, 196 k-points, spin-polarised): 3.3 min on 4 vCPUs (Intel Xeon).", "r²SCAN single point (18 atoms, 196 k-points, spin-polarised): 53 s on 16 vCPUs (AMD EPYC).", "Together these used 27 vCPU-minutes."]}}